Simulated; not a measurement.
{"subject": "Diffusion of one Os adatom on Zr(0001)", "series": ["Adatoms on Zr(0001), in which the adatom changes", "Os adatoms on metals' close-packed faces, in which the substrate's metal changes"], "substrate": "The cell has Zr₆₄ and one adatom, in 12.74 × 12.74 Å at 60°, and is 22.8 Å high. It was cut from the hcp crystal (a = 3.185 Å in PBEsol, and r²SCAN+rVV10's c/a of 1.589), with close-packed rows along x, and its lowest 32 atoms are held. The clean slab was relaxed in each semilocal method, also from one random shake, which found nothing lower by over 0.02 eV. No other reconstruction was tried, whatever the real face does.", "method": {"PBEsol": "Plane-wave PAW in the DFT code, with a cutoff of 420 eV (the middle of a smooth one), 3 × 3 k-points centred on Γ, Gaussian smearing of 0.15 eV extrapolated to zero, and a dipole correction. Sites and saddles were run without spin, unless a test of each found a lower magnetic state. Each site and saddle is converged to 0.03 eV/Å on DFT's own forces, and each saddle's DFT curvature along its path is negative or nearly zero, unless a doubt says otherwise. Forces had an SCF tolerance of 1e-6 eV an atom, which is looser than the default. Each energy had the default, and the program's search for lower electronic states. In a magnetic slab that search keeps the order of the slab's moments.", "r²SCAN+rVV10": "Converged in the same way at its own lattice constant (+1.5%), with a cutoff of 570 eV. Its points began at PBEsol's, and it had no search of its own for other sites or paths.", "RPBE": "Converged in the same way at its own lattice constant (+2.4%), with a cutoff of 420 eV. Its points began at PBEsol's, and it had no search of its own for other sites or paths.", "search": "The learned potential PET-MAD-S v1.6.0 and then PET-OMAD-S v1.0.0, corrected to this case's 29 PBEsol points, proposed the structures. From 6 unlike places it found 1 site and traced 1 path between sites, and 1 exchange with one surface atom, of which DFT followed the lowest if it came within about 0.6 eV of the hops. Every energy here is DFT's, but which sites a saddle joins, and the stability of each point in other directions, rest on that corrected potential.", "left_out": "The energies have no zero-point or thermal part, and no spin–orbit coupling. The cell is neutral, and the surface has no defects but those named."}, "known_errors": ["Against 87 measured barriers on flat faces, mostly of metals, r²SCAN+rVV10's median error is 26% (0.08 eV), more often too high than too low, which misses our mark of 20%. Between cases that share an adatom or a substrate and differ by over 0.1 eV, it has the right order in 169 of 186 pairs, with a mean error of 47% of the mean difference. The measurements have errors too, and those of different laboratories sometimes differ severalfold. On the 67 that all three have, the median errors are 25% in r²SCAN+rVV10, 26% in PBEsol and 19% in RPBE.", "Against 26 measured adsorption energies of metal atoms, nearly all on metals, r²SCAN+rVV10's median error is 26% (0.53 eV; always guessing the measured median gives 15%), and it binds too strongly in 21. That misses our mark of 10%.", "A harder search from other starts, begun on another potential, was made for 24 random cases of this sort. It changed none of 31 barriers by over 0.03 eV, and 2 more had a value in only one of the searches. Rearranged structures are only met by chance, and it met one over 0.1 eV below the usual search's lowest in 1 of those cases. In one its lowest site was 1.6 eV (20%) higher.", "In 15 random cases on flat metals, two more layers with a finer k-mesh and more vacuum changed barriers by a mean of 0.01 eV (2% of their mean size) and at most 0.03 eV, and adsorption energies by a mean of 0.04 eV (1% or less of their mean size) and at most 0.14 eV. In 1 case the larger cell gave no barrier. In one more the two cells' lowest sites were unlike structures, 2.8 eV apart.", "In 11 random cases on flat metals, a wider cell changed barriers by a mean of 0.01 eV (3% of their mean size) and at most 0.07 eV, and adsorption energies by a mean of 0.04 eV (1% of their mean size) and at most 0.11 eV. In one more the two cells' lowest sites were unlike structures, 1.1 eV apart."], "meanings": "An adsorption energy is from the clean slab and the free atom, and is negative where the atom binds. A barrier for hopping is the highest saddle on the lowest route that was found from the adatom's lowest site to a copy of it, less that site's energy. A structure counts as rearranged, and not as a site, if an atom of the slab has left its place, or if the adatom lies over 2 Å below where it would touch the slab from above (by covalent radii). In an exchange the adatom takes a surface atom's place, and that atom becomes the adatom. Its barrier also counts from the lowest site.", "doubts": ["Some of these results are doubtful; see the notes after them."], "energies_eV": {"barrier for hopping, in the easiest direction": {"PBEsol": 0.473, "r²SCAN+rVV10": 0.385, "RPBE": 0.402}, "barrier for exchange with a surface atom": {"PBEsol": 0.632, "r²SCAN+rVV10": 0.791, "RPBE": 0.907}, "adsorption energy": {"PBEsol": -8.757, "r²SCAN+rVV10": -7.724, "RPBE": -7.292}, "energy after an exchange, from the adatom's lowest site": {"PBEsol": -0.924}}, "agreement_between_methods": ["The barrier for hopping spans 0.088 eV among these 3 methods, or 21% of their mean size.", "The adsorption energy spans 1.465 eV among these 3 methods, or 18% of their mean size.", "Of the easiest hop and exchange, the easiest hop is lower in PBEsol, r²SCAN+rVV10 and RPBE.", "They agree on the sign of each energy that more than one of them gives."], "rates_per_second": {"about": "At 25, 100, 250 and 400 °C, for crossing one copy of that saddle from the site that its barrier counts from, by transition-state theory with no tunnelling or recrossing. Every method takes PBEsol's prefactors, which treat the adatom alone, on a held slab, as a quantum harmonic oscillator. The prefactors haven't been checked against measurements, and an error of 0.1 eV in a barrier changes a rate 49-fold at 25 °C and 5.6-fold at 400 °C.", "hopping, in the easiest direction": {"prefactor": "2.4e12, 2.4e12, 2.4e12, 2.4e12 (from vibrations of 2.4, 2.5 and 5.0 THz at the site, and 2.7 and 4.6 THz across the saddle)", "PBEsol": "2.4e4, 9.8e5, 6.7e7, 6.9e8", "r²SCAN+rVV10": "7.5e5, 1.5e7, 4.7e8, 3.1e9", "RPBE": "3.9e5, 9.0e6, 3.2e8, 2.3e9", "fastest_over_slowest": "31, 15, 7, 4.6"}, "exchange with a surface atom": {"prefactor": "2.4e12, 2.4e12, 2.4e12, 2.4e12 (assumed to be that for hopping in the easiest direction, so these rates may be tenfold off or more)", "PBEsol": "5.0e1, 7.0e3, 2.0e6, 4.4e7", "r²SCAN+rVV10": "1.0e-1, 5.0e1, 5.8e4, 2.9e6", "RPBE": "1.1e-3, 1.4e0, 4.4e3, 3.9e5", "fastest_over_slowest": "4.5e4, 5.2e3, 4.5e2, 1.1e2"}}, "routes_in_PBEsol": {"barrier for hopping, in the easiest direction": "Routes of this height span the whole plane. On the corrected potential one of them has 1 move, of 3.2 Å, and advances by (-3.2, 0.0) Å.", "barrier for exchange with a surface atom": "On the corrected potential the Zr atom that is pushed out ends 2.3 Å from where the adatom was."}, "sites_and_saddles_in_PBEsol": {"lowest site": {"place": "an fcc hollow (above no atom of the second layer)", "nearest_neighbours_A": "3 Zr at 2.48", "height_over_the_clean_slab's_outermost_atom_A": 1.64, "most_displaced_atom_of_the_slab": "Zr, by 0.11 Å", "adatom's_Hirshfeld_moment_muB": 0.0, "change_in_the_work_function_eV": -0.02, "atoms_around_the_adatom_A": "Os 0.00 0.00 0.00; Zr 1.57 0.91 -1.69; Zr 0.00 -1.82 -1.69; Zr -1.58 0.91 -1.68; Zr 3.13 -1.81 -1.54; Zr -0.01 3.62 -1.54; Zr -3.15 -1.81 -1.55"}, "saddle of the hop": {"energy_over_the_lowest_site_eV": 0.473, "place": "0.4 Å from an hcp hollow (above an atom of the second layer)", "nearest_neighbours_A": "1 Zr at 2.42, 1 Zr at 2.54, 1 Zr at 2.55", "height_over_the_clean_slab's_outermost_atom_A": 1.65, "most_displaced_atom_of_the_slab": "Zr, by 0.29 Å", "adatom's_Hirshfeld_moment_muB": 0.0, "change_in_the_work_function_eV": -0.02, "adatom's_rough_share_of_the_motion_along_the_path": 0.64, "atoms_around_the_adatom_A": "Os 0.00 0.00 0.00; Zr 0.02 1.45 -1.95; Zr -1.52 -1.37 -1.50; Zr 1.55 -1.36 -1.49; Zr -3.12 1.43 -1.50; Zr 3.16 1.43 -1.51"}, "saddle of the exchange": {"energy_over_the_lowest_site_eV": 0.632, "nearest_neighbours_A": "1 Zr at 2.38, 1 Zr at 2.50, 1 Zr at 2.58, 1 Zr at 2.67, 1 Zr at 2.68", "height_over_the_clean_slab's_outermost_atom_A": 0.46, "most_displaced_atom_of_the_slab": "Zr, by 1.01 Å, with its neighbours 1 Os at 2.50, 1 Zr at 2.68, 1 Zr at 2.83, 1 Zr at 2.84, 1 Zr at 2.97, 1 Zr at 3.09 Å", "adatom's_Hirshfeld_moment_muB": 0.0, "change_in_the_work_function_eV": -0.02, "adatom's_rough_share_of_the_motion_along_the_path": 0.48, "atoms_around_the_adatom_A": "Os 0.00 0.00 0.00; Zr 1.29 -2.00 -0.15; Zr -0.83 2.27 -0.64; Zr -2.06 -1.53 -0.26; Zr 2.37 1.19 -0.34; Zr -0.47 -0.41 -2.61; Zr 1.07 2.32 -2.92; Zr 2.60 -0.66 -2.80; Zr -3.79 1.38 -0.48"}, "end of the exchange": {"energy_over_the_lowest_site_eV": -0.924, "place": "in the place of the atom that it pushed out", "nearest_neighbours_A": "1 Zr at 2.39, 1 Zr at 2.67, 1 Zr at 2.72, 2 Zr at 2.86", "height_over_the_clean_slab's_outermost_atom_A": -0.31, "most_displaced_atom_of_the_slab": "Zr, by 1.98 Å, with its neighbours 1 Os at 2.39, 1 Zr at 3.02, 1 Zr at 3.04 Å", "adatom's_Hirshfeld_moment_muB": 0.0, "change_in_the_work_function_eV": -0.42, "atoms_around_the_adatom_A": "Os 0.00 0.00 0.00; Zr 0.96 -0.66 2.09; Zr -1.50 0.51 -2.14; Zr 1.64 2.13 0.40; Zr -1.52 2.39 0.40; Zr 1.76 0.40 -2.22; Zr -1.24 -2.57 0.34; Zr -3.12 -0.30 0.35; Zr 0.17 -2.19 -2.28; Zr 1.69 -2.87 0.17; Zr 3.32 -0.42 0.19; Zr 0.13 3.15 -2.04"}}, "clean_surface": {"work_function_eV": {"PBEsol": 4.28, "r²SCAN+rVV10": 4.06, "RPBE": 4.03}, "top_layer's_d_band_centre_from_the_Fermi_level_eV": {"PBEsol": {"Zr": 1.35}}, "largest_Hirshfeld_moment_of_an_atom_muB": {"PBEsol": 0.0, "r²SCAN+rVV10": 1.06, "RPBE": 0.62}}, "free_atom": {"moment_muB": {"PBEsol": 4.0, "r²SCAN+rVV10": 4.0, "RPBE": 4.0}}, "notes_on_the_results": {"doubts": ["For the lowest site, saddle of the hop, saddle of the exchange and clean slab, the program warned in RPBE that it couldn't confirm the electronic state as the lowest.", "The clean slab is magnetic in r²SCAN+rVV10 (up to 1.06 μB on an atom) and RPBE (up to 0.62 μB on an atom), but not in PBEsol. That magnetism may be an error of the functional, which its values then carry."]}, "run_times": ["r²SCAN+rVV10 relaxation of a bulk metal in the DFT code (2 atoms): 15 s on 8 vCPUs (AMD EPYC).", "r²SCAN+rVV10 relaxation of a clean slab (64 atoms): 4,417 s on 16 vCPUs (AMD EPYC).", "PBEsol relaxation of a bulk metal in the DFT code (2 atoms): 10 s on 8 vCPUs (AMD EPYC).", "PBEsol relaxation of a clean slab, 2 runs (64 atoms): 70 to 541 s each on 16 vCPUs (AMD EPYC).", "search for sites and paths on the learned potential PET-MAD-S v1.6.0 (65 atoms): 313 s on 8 vCPUs (Intel Xeon).", "PBEsol single points that steer the search in the DFT code, 7 runs (65 atoms): 15 to 18 s each on one H100.", "search for sites and paths on the learned potential PET-OMAD-S v1.0.0, corrected to the DFT points so far, 3 runs (65 atoms): 163 to 275 s each on 8 vCPUs (AMD EPYC, Intel Xeon).", "PBEsol points that settle a minimum, and its search for lower states, in the DFT code, 2 runs (65 atoms): 33 to 34 s each on one H100.", "PBEsol points that settle a saddle, and its search for lower states, in the DFT code, 2 runs (65 atoms): 62 to 68 s each on one H100.", "PBEsol single point of a clean slab, with the search for lower states, in the DFT code (64 atoms): 431 s on 16 vCPUs (AMD EPYC).", "PBEsol states of a free atom in the DFT code (1 atoms): 23 s on 8 vCPUs (AMD EPYC).", "PBEsol single points for the adatom's vibrations in the DFT code, 2 runs (65 atoms): 25 to 27 s each on one H100.", "r²SCAN+rVV10 single point of a clean slab, with the search for lower states, in the DFT code (64 atoms): 46 s on one H100.", "r²SCAN+rVV10 states of a free atom in the DFT code (1 atoms): 363 s on 8 vCPUs (AMD EPYC).", "r²SCAN+rVV10 points that settle a minimum, and its search for lower states, in the DFT code (65 atoms): 120 s on one H100.", "r²SCAN+rVV10 points that settle a saddle, and its search for lower states, in the DFT code, 2 runs (65 atoms): 114 to 150 s each on one H100.", "RPBE relaxation of a bulk metal in the DFT code (2 atoms): 9 s on 8 vCPUs (AMD EPYC).", "RPBE relaxation of a clean slab, 2 runs (64 atoms): 153 to 916 s each on 16 vCPUs (Intel Xeon).", "RPBE single point of a clean slab, with the search for lower states, in the DFT code (64 atoms): 1,692 s on 16 vCPUs (Intel Xeon).", "RPBE states of a free atom in the DFT code (1 atoms): 55 s on 8 vCPUs (AMD EPYC).", "RPBE points that settle a minimum, and its search for lower states, in the DFT code (65 atoms): 64 s on one H100.", "RPBE points that settle a saddle, and its search for lower states, in the DFT code, 2 runs (65 atoms): 65 to 126 s each on one H100."]}